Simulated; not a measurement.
{"formula": "Cs2LaNpSe4", "space_group": "P-3m1", "property": "Bader charges", "method": {"name": "r²SCAN+rVV10, with Bader's analysis of the density", "program": "our DFT code", "known_error": "In our tests on over 100 crystals, our DFT code's and VASP's mean charges of an element differed by 0.01 e in the median, and by about 0.3 e at most, in perchlorates, where our DFT code's match a calculation with all the electrons."}, "notes": ["A Bader charge is not an oxidation state: in a salt it's usually smaller, and in an alloy it also counts how the atoms share the space.", "Our own script averages the atoms' charges, and gives any maximum of the density on a bond between two like atoms of a non-metal or metalloid to those atoms.", "The values leave out spin–orbit coupling.", "The remaining notes are on the crystal's structure and ground state.", "A partly filled 5f shell has several states in r²SCAN, and a calculation can end in one that is up to 0.1 eV per atom above the lowest, with another gap and another ranking of the magnetic orders.", "The ground state's moments on neptunium are the spins alone, without the orbital moments that spin–orbit coupling brings. The real moments on neptunium, and their order, may be quite different, or they may vanish.", "r²SCAN puts the filled 5f levels of neptunium too high and the empty ones too low, so the real gap may be much wider than r²SCAN's.", "With spin–orbit coupling a gap in r²SCAN+rVV10 is usually too narrow, so it needn't be nearer the real one than the gap without.", "r²SCAN+rVV10 can choose the wrong magnetic order, or give one to a crystal that really has none."], "caution": "The crystal's structure or ground state is in some doubt; see the notes after the results.", "structure": {"cell": {"a": 4.4, "c": 16.599}, "sites": [["Cs", "2d", "1/3", "2/3", 0.2524], ["La", "1a", 0, 0, 0], ["Np", "1b", 0, 0, 0.5], ["Se", "2d", "1/3", "2/3", 0.5934], ["Se", "2d", "1/3", "2/3", 0.9015]], "relaxed_in": "r²SCAN+rVV10", "starting_structure": "a calculated one from the Open Quantum Materials Database"}, "values": {"mean_charges_e": {"Cs": 0.77, "La": 1.85, "Np": 1.81, "Se": -1.3}, "mean_basin_volumes_Å3": {"Cs": 38.7, "La": 22.3, "Np": 23.1, "Se": 38.9}}, "ground_state": {"method": "r²SCAN+rVV10", "program": "our DFT code", "energy_above_hull_meV_per_atom": 1, "magnetic_order": "ferromagnetic", "kind_of_order_is_decided_in_this_method": false}, "notes_on_the_results": {"notes": ["The remaining notes are on the crystal's structure and ground state.", "The magnetic order is undecided, since the lowest states are too close to rank with confidence."]}, "run_times": {"this_property": ["Our DFT code, r²SCAN+rVV10 single point with Bader charges (8 atoms, 288 k-points, spin-polarised): 48 s on 16 vCPUs (Intel Xeon)."]}}